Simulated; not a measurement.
{"formula": "LaBi3Cr4O12", "space_group": "Pm", "property": "relaxed structure and formation energy", "method": {"name": "r²SCAN+U (U = 1 eV on Cr)", "program": "dft", "known_error": "On oxides and halides with a U in our tests, it missed measured formation enthalpies by 0.03 eV per atom and volumes by 1% on average. Its competing phases and elements may have used any of our builds. Put on one zero, their energies agreed within 0.13 meV per atom in nine of ten, but about one magnetic run in fifty ended in another state."}, "notes": ["A learned potential took the relaxation's first steps, and DFT finished it. No distortion of lower symmetry was looked for, except any that an order of spins or orbitals brings, so the crystal may be unstable against one.", "The values with spin–orbit coupling rest on a further run, with no atom moved and the spins started along c. All the others leave it out. In our tests on four compounds of Pb, formation energies lay 0.12 eV per atom below measured enthalpies on average without the coupling, and 0.03 below with it.", "The hull is built from a list of measured and predicted phases of these elements, in the same method. Most of those were relaxed by a learned potential and then loosely by DFT, which in a few left the potential's cell as it was.", "The energies of the metals with a U, and of O₂, F₂ and Cl₂, each have a shift that is fitted to measured formation enthalpies.", "A label such as Bi1 counts that element's sites, in the structure's order.", "Our list of phases has no other structure of this formula, so none was compared.", "In our tests on oxides, the gap in r²SCAN with a U missed measured ones by 0.5 eV on average, and was about as often too wide as too narrow.", "With spin–orbit coupling a gap in r²SCAN+U is usually too narrow, so it needn't be nearer the real one than the gap without.", "r²SCAN+U can choose the wrong magnetic order, or give one to a crystal that really has none."], "values": {"formation_energy_eV_per_atom": -2.187, "energy_above_hull_meV_per_atom": 18, "band_gap_eV": 2.62, "gap_is_direct": false, "least_direct_gap_eV": 2.86, "density_g_per_cm3": 8.27, "volume_Å3_per_atom": 11.71, "magnetic_order": "antiferromagnetic", "kind_of_order_is_decided_in_this_method": true, "net_moment_μB_per_formula_unit": 0.0, "formation_energy_with_spin_orbit_eV_per_atom": -2.112, "band_gap_with_spin_orbit_eV": 2.19, "dimensions_of_bonding": 3, "is_polar": true, "nearest_neighbours_Å": {"Cr–O": 1.98, "Bi–O": 2.31, "La–O": 2.41}, "neighbours": {"La": "10 O (8 at 2.41 to 2.71 and 2 at 3.07 to 3.10 Å) [2 more O at 3.34 Å]", "Bi1, Bi2 and Bi3": "8 O at 2.31 to 2.70 Å [2 more O at 3.16 to 3.24 Å]", "Cr1 and Cr2": "6 O at 1.98 to 2.00 Å [CrO₆ octahedron]", "O1": "2 Cr at 1.99 Å (157° apart), 1 La at 2.41 Å and 1 Bi at 2.43 Å", "O2": "2 Cr at 2.00 Å (153° apart), 1 Bi at 2.32 Å and 2 La at 2.55 and 3.10 Å", "O3 and O4": "2 Cr at 1.99 Å (152° apart) and 2 Bi at 2.31 to 2.45 Å", "O5": "2 Cr at 1.98 and 1.99 Å (155° apart), 1 La at 2.41 Å and 2 Bi at 2.65 and 2.67 Å", "O6": "2 Cr at 2.00 Å (152° apart), 2 Bi at 2.39 and 2.70 Å and 1 La at 2.65 Å", "O7": "2 Cr at 2.00 Å (153° apart) and 3 Bi (1 at 2.40, 1 at 2.61 and 1 at 2.70 Å)", "O8": "2 Cr at 2.00 Å (153° apart), 2 Bi at 2.39 and 2.65 Å and 1 La at 2.71 Å"}, "shortest_distances_of_other_pairs_Å": {"Bi–Cr": 3.17, "La–Cr": 3.22, "La–Bi": 3.8, "Bi–Bi": 3.82, "Cr–Cr": 3.86}, "lowest_mixture_of_other_formulas": [{"formula": "Bi2O3", "space_group": "P2_1/c", "share_of_atoms": 0.375, "formation_energy_eV_per_atom": -1.373, "structure_is_from": "the Materials Project"}, {"formula": "Cr2O3", "space_group": "R-3c", "share_of_atoms": 0.375, "formation_energy_eV_per_atom": -2.375, "structure_is_from": "the Materials Project"}, {"formula": "LaCrO3", "space_group": "Pnma", "share_of_atoms": 0.25, "formation_energy_eV_per_atom": -3.199, "structure_is_from": "the Materials Project"}], "energy_above_that_mixture_meV_per_atom": 18}, "structure": {"cell": {"a": 5.436, "b": 7.759, "c": 5.552, "beta": 90.21}, "sites": [["La", "1a", -0.0012, 0, -0.0051], ["Bi", "1a", 0.4836, 0, 0.5036], ["Bi", "1b", 0.496, 0.5, 0.4106], ["Bi", "1b", 0.9814, 0.5, 0.9097], ["Cr", "2c", 0.4892, 0.251, 0.9578], ["Cr", "2c", 0.991, 0.2511, 0.4571], ["O", "1a", 0.5596, 0, 0.9348], ["O", "1a", 0.9052, 0, 0.4442], ["O", "1b", 0.0765, 0.5, 0.4778], ["O", "1b", 0.4045, 0.5, 0.9861], ["O", "2c", 0.1971, 0.2137, 0.7487], ["O", "2c", 0.2852, 0.2069, 0.2511], ["O", "2c", 0.6967, 0.2925, 0.6659], ["O", "2c", 0.7868, 0.2913, 0.1631]], "relaxed_in": "r²SCAN+U (U = 1 eV on Cr)", "before_relaxation": {"source": "a guess, made by putting other elements into another crystal's structure, and relaxing or resizing it with learned potentials", "space_group": "Pm", "cell": {"a": 5.409, "b": 7.735, "c": 5.576, "beta": 90.14}, "sites": [["La", "1a", 0, 0, 0], ["Bi", "1a", 0.484, 0, 0.5071], ["Bi", "1b", 0.4985, 0.5, 0.4056], ["Bi", "1b", 0.9804, 0.5, 0.9047], ["Cr", "2c", 0.4892, 0.2515, 0.9578], ["Cr", "2c", 0.9913, 0.2514, 0.458], ["O", "1a", 0.5607, 0, 0.9331], ["O", "1a", 0.9064, 0, 0.4438], ["O", "1b", 0.0759, 0.5, 0.4792], ["O", "1b", 0.4045, 0.5, 0.9858], ["O", "2c", 0.1951, 0.2144, 0.7511], ["O", "2c", 0.2869, 0.2073, 0.2525], ["O", "2c", 0.6954, 0.2926, 0.6655], ["O", "2c", 0.7867, 0.2913, 0.1642]]}}, "notes_on_the_results": {"notes": ["Through its 10 O, La shares faces with 1 Bi and 4 Cr, edges with 4 Bi and 4 Cr, and corners with 4 La and 5 Bi. Through its 8 O, Bi1 shares faces with 1 La and 2 Cr, edges with 2 La, 2 Bi and 4 Cr, and corners with 1 La, 4 Bi and 2 Cr. Through its 8 O, Bi2 shares faces with 2 Cr, edges with 4 Bi and 4 Cr, and corners with 4 La, 2 Bi and 2 Cr. Through its 8 O, Bi3 shares faces with 2 Cr, edges with 2 La, 2 Bi and 4 Cr, and corners with 6 Bi and 2 Cr. Through its 6 O, Cr1 shares faces with 1 La and 2 Bi, edges with 1 La and 2 Bi, and corners with 2 Bi and 6 Cr (Cr–O–Cr 152 to 157°). Through its 6 O, Cr2 shares faces with 1 La and 1 Bi, edges with 1 La and 4 Bi, and corners with 1 Bi and 6 Cr (Cr–O–Cr 152 to 155°).", "The formation energy is relative to double hcp La, rhombohedral Bi, Cr's fitted energy and O₂'s fitted energy.", "The relaxed crystal is itself among the listed phases, one built by analogy with a form of LaSm₃Cr₄O₁₂.", "Occupations of the d shells' natural orbitals, out of 1 for each spin, with U = 1 eV on Cr: Cr1, majority 0.98 × 3, 0.30 × 2 and minority 0.24, 0.23, 0.11, 0.10 × 2; Cr2, majority 0.98 × 3, 0.30 × 2 and minority 0.24, 0.23, 0.11, 0.10 × 2.", "The band gap is indirect, from the zone-boundary point k = (0, 0.5, 0.5) to the zone-boundary point k = (0.5, 0, −0.5). The least direct gap lies at the zone-boundary point k = (0.5, 0.5, 0). Here k is in the reciprocal axes of the conventional cell."]}, "run_times": {"relaxation_and_ground_state": ["The learned potential PET-OMat, first guess at the structure, which DFT may not use (20 atoms): 9 s on 4 vCPUs (AMD EPYC).", "r²SCAN+U single point, 8 runs (20 atoms): from 27 s (40 k-points, spin-polarised, light settings) to 46 s (36 k-points, spin-polarised) on 4 vCPUs (AMD EPYC), summing to 4.8 min.", "r²SCAN+U single point, 34 runs (spin-polarised): from 10 s (20 atoms, 36 k-points, light settings) to 45 s (20 atoms, 168 k-points) on 16 vCPUs, summing to 9.4 min.", "r²SCAN+U relaxation, 2 runs (20 atoms, 36 k-points, spin-polarised, 6 steps): 22 to 34 s each on 16 vCPUs (AMD EPYC).", "r²SCAN+U single point with band energies, 5 runs (20 atoms, spin-polarised): from 16 s (24 k-points, bands at 13 k-points) to 74 s (168 k-points, bands at 144 k-points) on 16 vCPUs (AMD EPYC), summing to 3.9 min.", "r²SCAN+U+SOC single point with band energies, 2 runs (20 atoms, 24 k-points): 2.0 min (bands at 13 k-points) and 34 min (with a search for the band edges over many further k-points) on 16 vCPUs (AMD EPYC).", "Together these used 14 vCPU-hours."]}}